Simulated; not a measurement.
{"formula": "Na2Co(HPO3)2", "space_group": "P2_12_12_1", "property": "Bader charges", "method": {"name": "r²SCAN+U (U = 2.3 eV on Co), with Bader's analysis of the density", "program": "our DFT code", "known_error": "In our tests on over 100 crystals, our DFT code's and VASP's mean charges of an element differed by 0.01 e in the median, and by about 0.3 e at most, in perchlorates, where our DFT code's match a calculation with all the electrons."}, "notes": ["A Bader charge is not an oxidation state: in a salt it's usually smaller, and in an alloy it also counts how the atoms share the space.", "Our own script averages the atoms' charges, and gives any maximum of the density on a bond between two like atoms of a non-metal or metalloid to those atoms.", "The remaining notes are on the crystal's structure and ground state.", "In our tests on oxides, the gap in r²SCAN with a U missed measured ones by 0.5 eV on average, and was about as often too wide as too narrow.", "r²SCAN+U can choose the wrong magnetic order, or give one to a crystal that really has none.", "With a U, an order of the d orbitals can distort a crystal far more than it really does."], "caution": "The crystal's structure or ground state is in some doubt; see the notes after the results.", "structure": {"cell": {"a": 5.398, "b": 9.114, "c": 12.054}, "sites": [["Na", "4a", 0.2294, 0.0252, 0.4043], ["Na", "4a", 0.2472, 0.4236, 0.2815], ["Co", "4a", 0.2452, 0.1152, 0.1616], ["H", "4a", 0.2408, 0.753, 0.4213], ["H", "4a", 0.2491, 0.7626, 0.0676], ["P", "4a", 0.2348, 0.2501, 0.6838], ["P", "4a", 0.2454, 0.6237, 0.4839], ["O", "4a", 0.0088, 0.5392, 0.4559], ["O", "4a", 0.0178, 0.8203, 0.7943], ["O", "4a", 0.0271, 0.4624, 0.9451], ["O", "4a", 0.0477, 0.6529, 0.2183], ["O", "4a", 0.2403, 0.3305, 0.1055], ["O", "4a", 0.2467, 0.9044, 0.2323]], "relaxed_in": "r²SCAN+U (U = 2.3 eV on Co)", "starting_structure": "a measured one from the Crystallography Open Database"}, "values": {"mean_charges_e": {"Na": 0.9, "Co": 1.48, "H": -0.61, "P": 3.67, "O": -1.57}, "mean_basin_volumes_Å3": {"Na": 8.6, "Co": 9.2, "H": 9.7, "P": 3.6, "O": 15.8}}, "ground_state": {"method": "r²SCAN+U", "program": "our DFT code", "energy_above_hull_meV_per_atom": 12, "magnetic_order": "antiferromagnetic"}, "notes_on_the_results": {"notes": ["The remaining notes are on the crystal's structure and ground state.", "The crystal's relaxation began in space group Pnma with 52 atoms in the primitive cell, and didn't keep that symmetry.", "The lowest calculated mixture of competing phases rests on the fitted energy of Co, with which that metal's compounds are usually off by 0.1 eV for each of its atoms, and seldom by over 0.3. Alloys and other metal-rich compounds of Co are left out in r²SCAN+U, and one of them might lower the mixture."]}, "run_times": {"this_property": ["Our DFT code, r²SCAN+U single point with Bader charges (52 atoms, 60 k-points, spin-polarised): 2.4 min on 16 vCPUs (AMD EPYC)."]}}